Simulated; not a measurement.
{"formula": "K2MgZnP2", "space_group": "Ibam", "property": "refractive index and optical absorption", "method": {"name": "r²SCAN by independent particles, moved to HSE06's gap, without excitons, local fields, phonons or spin–orbit coupling", "program": "dft", "known_error": "In our tests on 54 crystals with direct gaps over 1.2 eV, it missed the refractive index measured below the gap by 3% on average, while Abbe numbers were about a quarter too high, and absorption near the edge was often only half the measured."}, "notes": ["The onsets share the error of HSE06's gap. In our tests on 150 semiconductors to which it gave 1 to 4 eV, HSE06 missed the measured gap by 0.3 eV on average, and was up to about 1 eV too narrow in ionic ones.", "The remaining notes are on the crystal's structure and ground state.", "The gap in r²SCAN is typically 20 to 30% too narrow, by our tests."], "caution": "Some of these results are doubtful; see the notes after them.", "values": {"refractive_index_at_long_wavelengths": 2.53, "electronic_permittivity": 6.39, "refractive_index_at_589_nm": 2.8, "refractive_index_at_589_nm_by_polarisation": {"along a": 2.83, "along b": 2.69, "along c": 2.87}, "birefringence_at_long_wavelengths": 0.117, "birefringence_at_589_nm": 0.184, "abbe_number": null, "onset_of_direct_absorption_at_1_per_μm_eV": 2.45, "onset_above_band_gap_eV": 0.39, "onset_of_direct_absorption_at_10_per_μm_eV": 3.24, "direct_absorption_at_589_nm_per_μm": 0.0057, "efficiency_of_an_ideal_solar_cell_0.5_μm_thick_by_direct_absorption_percent": 11.2}, "structure": {"cell": {"a": 6.083, "b": 15.189, "c": 6.129}, "sites": [["K", "8j", 0.2428, 0.3233, 0], ["Mg", "4a", 0, 0, 0.25], ["Zn", "4b", 0.5, 0, 0.25], ["P", "8j", 0.24, 0.5914, 0]], "relaxed_in": "r²SCAN", "starting_structure": "a calculated one from the Alexandria database"}, "ground_state": {"method": "r²SCAN", "program": "dft", "energy_above_hull_meV_per_atom": 29, "magnetic_order": "none"}, "notes_on_the_results": {"notes": ["Every transition is moved up by 0.42 eV, which makes the least direct gap 2.10 eV, as in HSE06. The band gap in HSE06 is 2.06 eV, and without phonons nothing is absorbed between the two.", "The transition across r²SCAN's least direct gap, at Γ, is forbidden or nearly so: its Kane energy 2|p|²/m is under 0.01 eV. The first transition at that point whose mean Kane energy is 1 eV or more lies 0.31 eV higher.", "Direct absorption that is under 1 per μm, but can still matter in a thick piece, begins at the least direct gap of 2.10 eV.", "Some polarisation reaches 1 per μm at 2.43 eV, and at 2.89 eV all of them do, a spread of 0.46 eV. By axis, it is first reached at 2.43 eV along a, 2.89 eV along b and 2.43 eV along c.", "Up to 9 eV, the mean ε₂, smoothed by 0.1 eV, has peaks of 9.3 at 3.8 eV and 13 at 4.4 eV.", "Light of 589 nm lies above the direct gap, so the index there is the real part of a complex one, which we haven't tested and which can change fast with the wavelength. The mean index rises by 0.2867 from 656 to 486 nm, for an Abbe number of 6.3, which doesn't count, since the crystal absorbs at or near those wavelengths.", "Sunlight (AM1.5G) offers 13.3 mA/cm² above the band gap of 2.06 eV, of which a film 500 nm thick on a mirror, with no reflection at its front, absorbs 7.0. With only the radiative loss of a perfect absorber with that gap, a film's efficiency would be 11.2%."]}, "run_times": {"this_property": ["HSE06 single point with band energies (12 atoms, 32 k-points, bands at 2 k-points): 14 s on 16 vCPUs (Intel Xeon).", "r²SCAN single point with independent-particle optics (12 atoms, 64 k-points, 103 bands, k·p interpolation between the k-points): 57 s on 4 vCPUs (Intel Xeon).", "r²SCAN single point with independent-particle optics (12 atoms, 64 k-points, 1 k-point for the optics, 21 empty bands): 17 s on 4 vCPUs (Intel Xeon).", "Together these used 8.7 vCPU-minutes."]}}